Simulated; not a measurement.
{"formula": "C26H18Br2Cl2CuN4O6S2", "space_group": "P-1", "property": "refractive index and optical absorption", "method": {"name": "r²SCAN+rVV10 by independent particles, moved to HSE06's gap, without excitons, local fields, phonons or spin–orbit coupling", "program": "dft", "known_error": "We have no test on magnets, and in our tests on 54 other crystals with direct gaps over 1.2 eV, it missed the refractive index measured below the gap by 3% on average."}, "notes": ["In a magnet one shift for all transitions is crude, and those within an ion's own shell, which colour many such crystals, are missing. Local fields, which are strong in a molecule or a molecular ion, would lower the index most along its bonds, and can halve the birefringence, though they hardly changed a carbonate's.", "The onsets share the error of HSE06's gap. In our tests on nine magnetic oxides of copper, HSE06's gap was always wider than the measured one, by 1.4 eV on average.", "Coordinates of k are in the reciprocal axes of the conventional cell.", "The remaining notes are on the crystal's structure and ground state.", "Without a U, the gap in r²SCAN+rVV10 of a compound with moments on an open d shell can be several times too narrow.", "r²SCAN+rVV10 can choose the wrong magnetic order, or give one to a crystal that really has none."], "caution": "Some of these results are doubtful; see the notes after them.", "values": {"refractive_index_at_long_wavelengths": 1.84, "electronic_permittivity": 3.38, "refractive_index_at_589_nm": 1.9, "refractive_index_at_589_nm_by_polarisation": {"at 33° from a": 1.58, "at 50° from b": 1.99, "at 22° from c": 2.08}, "birefringence_at_long_wavelengths": 0.438, "birefringence_at_589_nm": 0.498, "abbe_number": 18, "onset_of_direct_absorption_at_1_per_μm_eV": 3.22, "onset_above_band_gap_eV": 0.3, "onset_of_direct_absorption_at_10_per_μm_eV": 3.74, "direct_absorption_at_589_nm_per_μm": 0, "efficiency_of_an_ideal_solar_cell_0.5_μm_thick_by_direct_absorption_percent": 2.0}, "structure": {"cell": {"a": 7.886, "b": 8.114, "c": 11.703, "alpha": 95.5, "beta": 90.03, "gamma": 113.87}, "sites": [["N", "2i", 0.2381, 0.2049, 0.9897], ["N", "2i", 0.2884, 0.2695, 0.8812], ["H", "2i", 0.0754, 0.4052, 0.3567], ["H", "2i", 0.087, 0.5565, 0.1822], ["H", "2i", 0.1388, 0.6074, 0.9833], ["H", "2i", 0.1495, 0.912, 0.6338], ["H", "2i", 0.1656, 0.2335, 0.8346], ["H", "2i", 0.362, 0.919, 0.974], ["H", "2i", 0.3678, 0.1015, 0.495], ["H", "2i", 0.3927, 0.5406, 0.762], ["H", "2i", 0.4926, 0.3935, 0.0525], ["Cu", "1a", 0, 0, 0], ["C", "2i", 0.0142, 0.5813, 0.8142], ["C", "2i", 0.0199, 0.6668, 0.7157], ["C", "2i", 0.1384, 0.6723, 0.9066], ["C", "2i", 0.1463, 0.8439, 0.7095], ["C", "2i", 0.2109, 0.0645, 0.2155], ["C", "2i", 0.2233, 0.0247, 0.3299], ["C", "2i", 0.266, 0.8496, 0.9019], ["C", "2i", 0.2683, 0.9337, 0.8032], ["C", "2i", 0.3554, 0.2264, 0.1842], ["C", "2i", 0.3643, 0.134, 0.4077], ["C", "2i", 0.3659, 0.2806, 0.0713], ["C", "2i", 0.4969, 0.7085, 0.6267], ["C", "2i", 0.4996, 0.3376, 0.264], ["O", "2i", 0.0749, 0.9574, 0.1461], ["O", "2i", 0.4178, 0.223, 0.6928], ["O", "2i", 0.4236, 0.7915, 0.1258], ["S", "2i", 0.4101, 0.1656, 0.8054], ["Br", "2i", 0.0316, 0.8144, 0.3769], ["Cl", "2i", 0.3194, 0.5722, 0.5287]], "relaxed_in": "r²SCAN+rVV10", "starting_structure": "a measured one from the Crystallography Open Database"}, "ground_state": {"method": "r²SCAN+rVV10", "program": "dft", "energy_above_hull_meV_per_atom": 362, "magnetic_order": "ferromagnetic", "kind_of_order_is_decided_in_this_method": false}, "notes_on_the_results": {"notes": ["Every transition is moved up by 1.44 eV, which makes the least direct gap 2.95 eV, as in HSE06. The band gap in HSE06 is 2.92 eV, and without a phonon or the flip of a spin nothing is absorbed between the two.", "The transition across r²SCAN+rVV10's least direct gap, at a point near k = (−0.37, 0.33, 0.08), is forbidden or nearly so: its Kane energy 2|p|²/m is under 0.01 eV. The first transition at that point whose mean Kane energy is 1 eV or more lies 1.77 eV higher.", "Some polarisation reaches 1 per μm at 3.12 eV, but from 3.35 to 3.52 eV none does, and only at 4.56 eV do they all. The first polarisation lies at 44° from c and the last at 23° from c, 63° apart. In between, the strongest absorption falls back to 0.01 per μm, at 3.48 eV.", "Up to 10 eV, the mean ε₂, smoothed by 0.1 eV, has 5 peaks, of which the lowest in energy and the most prominent are 1.3 at 4.0 eV, 3.7 at 4.8 eV, 4.7 at 6.3 eV and 4.7 at 6.7 eV.", "Sunlight (AM1.5G) offers 2.3 mA/cm² above the band gap of 2.92 eV, of which a film 500 nm thick on a mirror, with no reflection at its front, absorbs 0.9. With only the radiative loss of a perfect absorber with that gap, a film's efficiency would be 2.0%.", "A weaker band lies below the main absorption, and the onset at 1 per μm may be either's.", "The remaining notes are on the crystal's structure and ground state.", "The magnetic order is undecided, since the lowest states are too close to rank with confidence. The spins lie 7.9 Å or more apart and hardly couple, so they would be paramagnetic at all but the lowest temperatures.", "The gap depends on the order: in r²SCAN+rVV10 and on the same k-points, another state, with opposed spins and no net moment, has a gap that is 0.08 eV wider."]}, "run_times": {"this_property": ["HSE06 single point with band energies (61 atoms, 12 k-points, bands at 8 k-points, spin-polarised): 73 s on 32 vCPUs (Intel Xeon).", "r²SCAN+rVV10 single point with independent-particle optics (61 atoms, 80 k-points, 277 bands, k·p interpolation between the k-points, spin-polarised): 5.3 min on 16 vCPUs (Intel Xeon).", "r²SCAN+rVV10 single point with independent-particle optics (61 atoms, 80 k-points, 1 k-point for the optics, 81 empty bands, spin-polarised): 6.5 min on 16 vCPUs (Intel Xeon).", "Together these used 3.8 vCPU-hours."]}}